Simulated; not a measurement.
{"formula": "Ca3SnF2", "space_group": "Cmcm", "property": "electronic permittivity and Born charges", "method": {"name": "HSE06 perturbation theory, with the ions held, on the structure from r²SCAN", "program": "dft", "known_error": "In our tests of HSE06 on 19 crystals without moments, the electronic permittivity was typically 2% from the measured one, and at worst 35% too low."}, "notes": ["The indices and the reflectance, at normal incidence, hold well below the gap and above the vibrations, and the polarisability is by Clausius and Mossotti's relation. A single permittivity is a mean over directions, and the single index and the reflectance follow from the mean electronic permittivity. The principal indices are listed lowest first, and the birefringence is their spread.", "Tensors have x along a and y in the plane of a and b, and a Born tensor is that of the atom at its site's listed position, with a row for each direction of the field. An element's sites are numbered in the structure's order.", "The structure's stability wasn't tested in HSE06.", "The values leave out spin–orbit coupling.", "The remaining notes are on the crystal's structure and ground state.", "The gap in r²SCAN is typically 20 to 30% too narrow, by our tests."], "caution": "Some of these results are doubtful; see the notes after them.", "structure": {"cell": {"a": 8.976, "b": 11.615, "c": 5.262}, "sites": [["Ca", "4c", 0, 0.1114, 0.25], ["Ca", "8g", 0.2013, 0.3865, 0.25], ["Sn", "4c", 0, 0.6959, 0.25], ["F", "8e", 0.1529, 0, 0]], "relaxed_in": "r²SCAN", "starting_structure": "a calculated one from the Alexandria database"}, "values": {"electronic_permittivity": 8.93, "refractive_index": 2.99, "principal_refractive_indices": [2.593, 3.144, 3.191], "birefringence": 0.597, "reflectance_below_the_gap": 0.249, "electronic_polarisability_Å3_per_formula_unit": 23.8, "electronic_permittivity_tensor": [[9.88, 0, 0], [0, 6.73, 0], [0, 0, 10.2]], "born_charges_e": [{"site": "Ca1", "mean": 3.01, "tensor": [[3.46, 0, 0], [0, 2.88, 0], [0, 0, 2.69]]}, {"site": "Ca2", "mean": 2.09, "tensor": [[2.03, -0.58, 0], [-0.55, 2.06, 0], [0, 0, 2.17]]}, {"site": "Sn", "mean": -3.19, "tensor": [[-3.39, 0, 0], [0, -2.14, 0], [0, 0, -4.05]]}, {"site": "F", "mean": -2.0, "tensor": [[-2.07, 0, 0], [0, -2.43, 0.05], [0, 0.26, -1.5]]}]}, "ground_state": {"method": "r²SCAN", "program": "dft", "energy_above_hull_meV_per_atom": 8, "magnetic_order": "none"}, "notes_on_the_results": {"notes": ["Where the gap without exact exchange is narrow or closed, as it is here, HSE06's electronic permittivity can be far off."]}, "run_times": {"this_property": ["HSE06 single point (12 atoms, 32 k-points): 19 s on 16 vCPUs (AMD EPYC).", "HSE06 DFPT permittivity and Born charges with their ground state (12 atoms, 32 k-points, 960-point k-mesh for the field's response in a reduced basis, 12-point k-mesh for the exact exchange in that response): 40 min on 32 vCPUs (AMD EPYC).", "Together these used 21 vCPU-hours."]}}